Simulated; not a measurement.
{"formula": "LaPdIn", "space_group": "P-62m", "property": "surface energy and work function", "of": {"face": "(1 1 -2 1)", "terminations": ["half a plane of PdIn, with La at 0.50 Å beneath it as cut", "half a plane of PdIn, with 2 Pd at 1.40 Å beneath it as cut"]}, "method": {"name": "r²SCAN on a slab", "program": "dft", "known_error": "In our r²SCAN tests, work functions were 0.2 eV too low on average and up to 0.7 (37 faces of 16 crystals), and five elements' mean surface energies within 21% of measurement; compounds' are untested."}, "notes": ["The surface stress is rough: in our test on one face of a metal, it went from 0.8 to 1.9 N/m with the mesh and the thickness.", "The cut leaves half of one plane on each side, and a face that ends in a whole plane can have very different values.", "The cut breaks 13.0 La–In (3.37 to 3.49 Å), 9.8 La–Pd (3.13 to 3.23 Å), 7.8 Pd–In (2.82 to 3.00 Å) and 1.3 In–In (3.30 Å) bonds per nm², for the two new faces together.", "The slab's two sides differ, so its energy and stress are their means, and any pair of numbers is in the order of the terminations.", "The slab is bare and stoichiometric. A learned potential (PET-OMat) chose its cut and starting positions, from which r²SCAN relaxed it, with its middle held. A reconstruction may have been missed, and no other thickness was tried."], "values": {"mean_surface_energy_J_per_m2": 1.02, "work_function_eV": [3.43, 3.55], "mean_tensile_surface_stress_averaged_over_directions_N_per_m": 0.9, "outer_atoms_move_out_from_slab_middle_A": [{"Pd": -0.32, "In": -0.1}, {"Pd": -0.34, "In": -0.02}]}, "structure": {"cell": {"a": 7.789, "c": 4.147}, "sites": [["La", "3f", 0.4146, 0, 0], ["Pd", "1a", 0, 0, 0], ["Pd", "2d", "1/3", "2/3", 0.5], ["In", "3g", 0.7552, 0, 0.5]], "relaxed_in": "r²SCAN", "starting_structure": "a calculated one from the Open Quantum Materials Database", "slab": {"atoms": 72, "thickness_A": 11.4, "surface_cell": {"a": 8.82, "b": 17.65, "gamma": 80.3}}}, "ground_state": {"method": "r²SCAN", "program": "dft", "energy_above_hull_meV_per_atom": 0, "magnetic_order": "none"}, "notes_on_the_results": {"notes": ["Another cut of this face gives 0.96 J/m², as the mean of its two sides."]}, "run_times": {"this_property": ["The learned potential PET-OMat, first guess at the structure, which DFT may not use (9 atoms): 13 s on 4 vCPUs (AMD EPYC).", "The learned potential PET-OMat, screening and relaxations of candidate slabs, 3 runs (at most 112 atoms): from 17 s (1 face) to 1.9 min (10 faces) on 16 vCPUs, summing to 2.9 min.", "r²SCAN relaxation in a fixed cell, 4 runs (cell with vacuum): from 37 s (18 atoms, 45 k-points, 5 steps) to 7.2 min (72 atoms, 15 k-points, 5 steps) on 16 vCPUs (AMD EPYC), summing to 10 min.", "r²SCAN single point, 5 runs: from 28 s (27 atoms, 49 k-points, cell with vacuum) to 8.0 min (72 atoms, 28 k-points, cell with vacuum) on 16 vCPUs (AMD EPYC), summing to 14 min.", "r²SCAN single point, 3 runs (9 atoms): from 33 s (784 k-points) to 2.6 min (1,127 k-points) on 4 vCPUs (AMD EPYC), summing to 4.7 min.", "Together these used 7.6 vCPU-hours.", "These runs were for 4 cuts of its faces together."]}}